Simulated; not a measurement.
{"material": "GaN with Be on 16.7% of the cation sites and Ti on 16.7% of the cation sites, stress-free", "wanted": "its permittivity, stiffness and piezoelectric constants", "series": ["GaN with 8 X on cation sites and 8 Ti on cation sites, in a cell of 48 formula units, stress-free: the element X changes", "GaN with n Be on cation sites and n Ti on cation sites, in a cell of 48 formula units, stress-free: the number n changes", "GaN with 8 Be on cation sites and 8 X on cation sites, in a cell of 48 formula units, stress-free: the element X changes"], "method": "Plane-wave PAW DFT in our DFT code, at 0 K, in a neutral periodic cell of 48 formula units, Ga32Be8Ti8N48, with a smooth cutoff centred at 570 eV (510 in HSE06). Structures were searched with the learned potential PET-MAD, and relaxed on the forces of r²SCAN+rVV10. The cations are in one fixed quasi-random arrangement. The cell's a and c are relaxed, and it keeps its hexagonal shape. Values in r²SCAN, PBEsol, LDA and HSE06 are each relaxed again in that functional, on its own lattice. Gaps are between the last filled and the first empty level on four k-points that include Γ, after a search for lower electronic states. Optical permittivities and Born charges are by perturbation theory, on k-points that our DFT code refines. The ions' harmonic response, the stiffness and the Berry phases are by finite differences on a shifted 2×2×2 k-mesh, and in HSE06 on those four points.", "definitions": "Permittivities are relative and at fixed strain, stiffnesses are at fixed field, and piezoelectric constants are the proper ones. All are those of one domain, with no part from moving walls, hopping defects or a change of phase. Axis 3 is c, from a cation to the anion that it bonds along c, and the tensors are averaged about it. d33f = e33/C33 and e31f = e31 − e33·C13/C33 are a clamped film's, kt² = e33²/(e33² + ε₀·ε33·C33), and the sound speed is the longitudinal one at open circuit. The effective polar frequency is that at which one vibration with all the Born charges' strength would give the ions' part of the permittivity. The shifts are means along axis 3, for a field or a strain along it, and linearity is tested only there. Coordinations are Hoppe's effective ones.", "known_errors": ["Mean errors of r²SCAN+rVV10 against measurements at room temperature, with marks that were set beforehand: undoped wurtzites' stiffness, 5% on 15 values (mark 10%); undoped wurtzites' piezoelectric constants, 17% on 6 values (mark 20%); undoped wurtzites' static permittivity, 8% on 5 values (mark 15%); d33 in wurtzite alloys other than AlScN, 57% on 4 values (mark 30%), which misses; their gain in d33, 37% on 6 changes with doping (mark 50%); wurtzites' optical permittivity, 12% on 11 values (mark 10%) and 37% on 5 changes with doping (mark 50%), which misses.", "For GaN alone, the sizes were off by these amounts: static permittivity +0 to +1% (2 values); stiffness −2 to +5% (5 values); optical permittivity +1% (1 value).", "Most alloys' measured values are films' or resonators', and laboratories differ by up to about half, so that error may not all be the method's. Strained films, GaN's piezoelectric constants and hosts other than AlN, GaN and ZnO weren't checked against measurements.", "Against denser k-meshes, in three alloys, the semilocal permittivities, stiffnesses and e33 moved by 0.2% at most, and the shears' e by under 2%.", "In 8 polar cells VASP, along our DFT code's patterns of shifts, differed on average by 12.6% in the ions' part of ε33, 1.2% in e33 and 0.3% in C33.", "In 12 nitride alloys, the standard deviation between two or three quasi-random arrangements was 0 to 8% in e33, 1 to 12% in d33f and 0 to 5% in ε33."], "phases": {"wurtzite": {"static_permittivity_33": {"r²SCAN+rVV10": 13.84, "r²SCAN": 13.94, "PBEsol": 14.79, "LDA": 14.4, "HSE06": 13.56}, "static_permittivity_11": {"r²SCAN+rVV10": 11.46, "r²SCAN": 11.59, "PBEsol": 12.08, "LDA": 11.71, "HSE06": 11.33}, "optical_permittivity_33": {"r²SCAN+rVV10": 6.22, "r²SCAN": 6.19, "PBEsol": 6.83, "LDA": 6.74, "HSE06": 5.74}, "optical_permittivity_11": {"r²SCAN+rVV10": 5.95, "r²SCAN": 5.93, "PBEsol": 6.49, "LDA": 6.4, "HSE06": 5.54}, "e33_C_per_m2": {"r²SCAN+rVV10": 1.21, "r²SCAN": 1.11, "PBEsol": 1.26, "LDA": 1.4, "HSE06": 1.14}, "e31_C_per_m2": {"r²SCAN+rVV10": -0.31, "r²SCAN": -0.25, "PBEsol": -0.34, "LDA": -0.4, "HSE06": -0.23}, "e15_C_per_m2": {"r²SCAN+rVV10": -0.14, "r²SCAN": -0.1, "PBEsol": -0.15, "LDA": -0.18, "HSE06": -0.08}, "d33_pm_per_V": {"r²SCAN+rVV10": 5.2, "r²SCAN": 4.7, "PBEsol": 5.8, "LDA": 6.3, "HSE06": 4.7}, "d31_pm_per_V": {"r²SCAN+rVV10": -1.9, "r²SCAN": -1.7, "PBEsol": -2.2, "LDA": -2.4, "HSE06": -1.6}, "d15_pm_per_V": {"r²SCAN+rVV10": -1.5, "r²SCAN": -1.0, "PBEsol": -1.8, "LDA": -2.1, "HSE06": -0.9}, "d33f_pm_per_V": {"r²SCAN+rVV10": 3.81, "r²SCAN": 3.51, "PBEsol": 4.2, "LDA": 4.46, "HSE06": 3.6}, "e31f_C_per_m2": {"r²SCAN+rVV10": -0.74, "r²SCAN": -0.64, "PBEsol": -0.8, "LDA": -0.93, "HSE06": -0.63}, "thickness_coupling_kt2_percent": {"r²SCAN+rVV10": 3.6, "r²SCAN": 3.0, "PBEsol": 3.9, "LDA": 4.7, "HSE06": 3.3}, "C33_GPa": {"r²SCAN+rVV10": 317, "r²SCAN": 315, "PBEsol": 299, "LDA": 314, "HSE06": 316}, "C11_GPa": {"r²SCAN+rVV10": 330, "r²SCAN": 325, "PBEsol": 312, "LDA": 331, "HSE06": 329}, "C12_GPa": {"r²SCAN+rVV10": 135, "r²SCAN": 130, "PBEsol": 130, "LDA": 140, "HSE06": 130}, "C13_GPa": {"r²SCAN+rVV10": 113, "r²SCAN": 109, "PBEsol": 109, "LDA": 118, "HSE06": 110}, "C44_GPa": {"r²SCAN+rVV10": 90, "r²SCAN": 91, "PBEsol": 84, "LDA": 88, "HSE06": 93}, "sound_speed_along_c_km_per_s": {"r²SCAN+rVV10": 7.84, "r²SCAN": 7.81, "PBEsol": 7.62, "LDA": 7.74, "HSE06": 7.82}, "gap_eV": {"r²SCAN+rVV10": 1.97, "r²SCAN": 1.99, "PBEsol": 1.68, "LDA": 1.64, "HSE06": 2.94}, "lattice_constants_A": {"r²SCAN+rVV10": [3.146, 5.057], "r²SCAN": [3.152, 5.068], "PBEsol": [3.147, 5.06], "LDA": [3.119, 5.014], "HSE06": [3.151, 5.057]}, "what_explains_them_in_r²SCAN+rVV10": {"c_over_a": 1.608, "mean_u": 0.3797, "least_and_most_buckling_of_a_column_A": [0.56, 0.78], "volume_per_cation_site_A3": 21.67, "density_g_per_cm3": 5.362, "by_element": {"Ga": {"coordination": 4.0, "bond_A": 1.94, "bader_charge_e": 1.66, "born_charge_11_33_e": [2.71, 2.84], "shift_against_N_pm_per_MV_per_cm": 0.29, "shift_against_N_pm_per_percent_of_strain": 0.93}, "Be": {"coordination": 3.8, "bond_A": 1.802, "bader_charge_e": 1.73, "born_charge_11_33_e": [1.89, 1.98], "shift_against_N_pm_per_MV_per_cm": 0.32, "shift_against_N_pm_per_percent_of_strain": -0.01}, "Ti": {"coordination": 4.0, "bond_A": 1.92, "bader_charge_e": 2.04, "born_charge_11_33_e": [3.57, 4.07], "shift_against_N_pm_per_MV_per_cm": 0.35, "shift_against_N_pm_per_percent_of_strain": 1.84}, "N": {"coordination": 3.9, "bond_A": 1.911, "bader_charge_e": -1.73, "born_charge_11_33_e": [-2.72, -2.9]}}, "largest_shear_stress_that_the_held_shape_leaves_GPa": 0.4, "effective_polar_frequency_11_33_per_cm": [550, 498], "ions'_part_of_the_permittivity_33": {"linear": 7.62, "between fields of ±1 MV/cm": 7.63}, "with_the_ions_clamped": {"e33_C_per_m2": -0.97, "C33_GPa": 438}, "ions'_part_of_e33_C_per_m2": {"linear": 2.18, "between strains of ±0.5%": 2.18}}}}, "changes": {"from": "GaN, stress-free", "the wurtzite phase's static permittivity along c": {"r²SCAN+rVV10": 3.3, "r²SCAN": 3.31, "PBEsol": 3.6, "LDA": 3.7, "HSE06": 3.28, "methods_agree_on_the_sign": "yes"}, "the wurtzite phase's e33, in C/m²": {"r²SCAN+rVV10": 0.42, "r²SCAN": 0.38, "PBEsol": 0.51, "LDA": 0.59, "HSE06": 0.37, "methods_agree_on_the_sign": "yes"}, "the wurtzite phase's d33 with its plane clamped, in pm/V": {"r²SCAN+rVV10": 1.85, "r²SCAN": 1.69, "PBEsol": 2.24, "LDA": 2.48, "HSE06": 1.68, "methods_agree_on_the_sign": "yes"}, "the wurtzite phase's thickness coupling kt², in %": {"r²SCAN+rVV10": 2.0, "r²SCAN": 1.6, "PBEsol": 2.4, "LDA": 3.0, "HSE06": 1.7, "methods_agree_on_the_sign": "yes"}, "the wurtzite phase's C33, in GPa": {"r²SCAN+rVV10": -87, "r²SCAN": -84, "PBEsol": -83, "LDA": -95, "HSE06": -85, "methods_agree_on_the_sign": "yes"}}, "r²SCAN+rVV10_structure_of_the_wurtzite_phase": {"cell_A": [[9.437, 0.0, 0.0], [0.0, 10.897, 0.0], [0.0, 0.0, 10.114]], "fractional_positions": {"Ga": "0.9931 0.9937 0.9988; 0.1723 0.2427 0.0030; 0.0079 0.1683 0.2520; 0.9990 0.9988 0.5039; 0.1747 0.2414 0.5048; 0.0068 0.1658 0.7513; 0.1767 0.4123 0.7461; 0.9987 0.6680 0.2467; 0.1723 0.9250 0.2504; 0.0057 0.4971 0.5005; 0.9988 0.6680 0.7491; 0.1796 0.9288 0.7470; 0.3311 0.1651 0.2503; 0.4929 0.4090 0.2496; 0.4939 0.2413 0.5166; 0.3360 0.5008 0.9932; 0.5038 0.7637 0.9883; 0.4945 0.9271 0.2489; 0.4993 0.7611 0.5092; 0.4911 0.9255 0.7565; 0.8312 0.2406 0.9986; 0.6608 0.1613 0.2476; 0.6609 0.9990 0.5010; 0.8322 0.2452 0.5031; 0.6603 0.1647 0.7516; 0.8288 0.4153 0.7489; 0.6619 0.5041 0.9918; 0.8297 0.9204 0.2439; 0.6628 0.4986 0.5087; 0.8313 0.7532 0.5020; 0.6590 0.6658 0.7551; 0.8277 0.9154 0.7629", "Be": "0.1722 0.4087 0.2530; 0.3432 0.0030 0.0001; 0.3418 0.0079 0.5087; 0.3347 0.1648 0.7488; 0.5007 0.4127 0.7510; 0.3413 0.6659 0.7484; 0.6621 0.9929 0.0026; 0.8213 0.7592 0.0007", "Ti": "0.0023 0.5014 0.9981; 0.1696 0.7560 0.9849; 0.1708 0.7558 0.5060; 0.4962 0.2416 0.9790; 0.3307 0.6626 0.2422; 0.3342 0.4970 0.5047; 0.8370 0.4143 0.2475; 0.6672 0.6688 0.2429", "N": "0.0012 0.0011 0.1911; 0.1686 0.2613 0.1940; 0.0012 0.1661 0.4421; 0.1714 0.4142 0.4326; 0.9982 0.9965 0.6941; 0.1783 0.2446 0.6947; 0.0013 0.1642 0.9427; 0.1660 0.4162 0.9388; 0.0088 0.4956 0.1908; 0.1671 0.7514 0.1828; 0.0032 0.6685 0.4397; 0.1733 0.9178 0.4440; 0.0013 0.4981 0.6917; 0.1757 0.7482 0.6937; 0.9933 0.6700 0.9441; 0.1754 0.9210 0.9411; 0.3314 0.0028 0.1746; 0.4984 0.2489 0.1770; 0.3365 0.1555 0.4401; 0.4993 0.4122 0.4405; 0.3369 0.0152 0.6796; 0.4909 0.2562 0.7065; 0.3324 0.1559 0.9336; 0.4995 0.4168 0.9307; 0.3249 0.4960 0.1910; 0.4965 0.7494 0.1894; 0.3341 0.6663 0.4341; 0.4881 0.9227 0.4405; 0.3415 0.5059 0.6896; 0.4886 0.7485 0.6970; 0.3356 0.6689 0.9315; 0.4986 0.9308 0.9475; 0.6641 0.9988 0.1794; 0.8327 0.2495 0.1926; 0.6636 0.1678 0.4394; 0.8333 0.4174 0.4371; 0.6659 0.9983 0.6896; 0.8337 0.2481 0.6930; 0.6674 0.1535 0.9446; 0.8343 0.4152 0.9459; 0.6654 0.4974 0.1908; 0.8322 0.7486 0.1820; 0.6637 0.6666 0.4345; 0.8314 0.9169 0.4363; 0.6562 0.4948 0.6971; 0.8296 0.7477 0.6901; 0.6747 0.6735 0.9480; 0.8214 0.9093 0.9518"}}, "run_times": ["one phase's search with PET-MAD, and its r²SCAN+rVV10 relaxations in our DFT code, 2 runs (96 atoms): 158 to 160 s each on 8 vCPUs (Intel Xeon).", "r²SCAN+rVV10 relaxations and responses to fields and strains, for 1 phase, in our DFT code (96 atoms): 4,743 s on 16 vCPUs (Intel Xeon).", "the phases relaxed again in r²SCAN, in our DFT code, with steps from PET-MAD (96 atoms): 113 s on 8 vCPUs (Intel Xeon).", "r²SCAN relaxations and responses to fields and strains, for 1 phase, in our DFT code (96 atoms): 2,280 s on 16 vCPUs (Intel Xeon 6975P-C).", "the phases relaxed again in PBEsol, in our DFT code, with steps from PET-MAD (96 atoms): 37 s on 8 vCPUs (AMD EPYC).", "PBEsol relaxations and responses to fields and strains, for 1 phase, in our DFT code (96 atoms): 1,733 s on 16 vCPUs (Intel Xeon 6975P-C).", "the phases relaxed again in LDA, in our DFT code, with steps from PET-MAD (96 atoms): 39 s on 8 vCPUs (AMD EPYC).", "LDA relaxations and responses to fields and strains, for 1 phase, in our DFT code (96 atoms): 1,169 s on 16 vCPUs (AMD EPYC).", "HSE06 relaxations and responses to fields and strains, for 1 phase, in our DFT code (96 atoms): 10,347 s on 16 vCPUs (Intel Xeon)."]}